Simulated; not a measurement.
{"step": "Rh(C2H4)2(Cp)* → Rh(cyclo[CCHCHCHCH])(C2H4)2* + H*", "abbreviations": {"Cp": "cyclopentadienyl, C5H5"}, "face": "MnP-type RhSi(011)", "about": "Part of a network of reactions for the thermal atomic layer deposition of RhSi on itself. The slab was cut from the crystal at rev-vdW-DF2's lattice (a = 5.570, b = 3.107, c = 6.393 Å), and is 7.0 Å thick, with its lowest 50% of atoms held and Si outermost. In rev-vdW-DF2 it had the lowest surface energy of 38 endings of 9 low-index faces that aren't polar, each in its smallest cell, at chemical potentials midway between those of the film's equilibria with its two neighbouring solids. In rev-vdW-DF2's tests of this slab with Cl, CO and an adatom, a finer k-mesh than the energies' moved an energy of adsorption by up to 0.02 eV (1.2%), and more held layers by 0.05 eV (3.8%), where the percentages are of those energies' mean size. The film is taken to be this form of the crystal, though it may grow in another, or be amorphous.", "method": "Plane-wave PAW DFT in our DFT code. rev-vdW-DF2 made the structures and vibrations, from starts that learned potentials proposed, and r²SCAN+rVV10, optB88-vdW and RPBE are single points on those structures. optB88-vdW is close kin to rev-vdW-DF2, so their agreement shows little, and RPBE has no dispersion, so it binds large fragments too weakly. A star marks what is adsorbed. Each fragment is alone in its cell on a clean face, where a film that grows is crowded and rough. Energies are electronic, with no zero-point energy unless they say so. The slab is Rh48Si48, with its lowest 48 atoms held, in a cell of 1.58 nm² by 27.5 Å, with a dipole correction. Its k-mesh is 2×2 shifted for structures and 2×2 shifted for energies, which are extrapolated from a Gaussian smearing of 0.2 eV. Each energy had a search for lower electronic states. rev-vdW-DF2's also tested for a magnet, and the other methods have spin only where it found one. Wavenumbers are with the slab held still, so by the reduced mass the stretch of a bond to one of its atoms is too low, by up to about half where that atom is much the lighter. Reactants and products are each at their lowest found, and apart, from runs that aren't among those timed here. For a metal complex that any cycle doses, a whole silane, H2, O2, O3 and N2O, that is only among the forms in which it lands from the gas. Free molecules and solids were relaxed in rev-vdW-DF2 too, in cells and meshes of their own, and each method has one cutoff for them and the slab. Atoms count as bonded within 1.22 times the sum of their covalent radii plus 0.1 Å, and hollows of different stacking aren't told apart.", "search": "The learned potential PET-MAD began 18 scans and 40 guesses with the bonds half made, and refined the lowest, which it also tried at 24 other places. Another learned potential climbed from 32 copies of the lowest tops. DFT tried 4 of the lowest paths, and a lower one may exist. Moves between sites and conformers are taken to be faster than the step. One calculator jumped between all these structures, which is the likely cause of any warning on its trajectory's energy.", "known_errors": ["Against 15 barriers of small molecules on Ru, Rh, Ir and NiAl, derived from measurements (three are those of functionals that match molecular beams, one of them RPBE), the mean absolute error was 0.41 eV (46% of the mean size) in rev-vdW-DF2, 0.50 (55%) in r²SCAN+rVV10, 0.35 (39%) in optB88-vdW and 0.16 (18%) in RPBE. On average rev-vdW-DF2 put the 7 from the gas 0.56 eV (77%) too low, the 5 splittings on the surface 0.29 eV (31%) too low and the 3 recombinations 0.28 eV (22%) too high. In rev-vdW-DF2, 29 differences between them of over 0.2 eV (0.87 on average) were 58% off, and 86% had the right sign. So rev-vdW-DF2 missed our pass mark (0.2 eV and 25%, with differences under 50% off and 85% right in sign). RPBE met it. Trends between faces are barely tested. No measured case had a halogen, a precursor or a large ligand, or was on Mo or a silicide.", "In all 26 whole reactions that were checked against tabulated enthalpies (of metal halides, carbonyls and RuO₄), all four methods put the way from the gaseous precursor to the film too far uphill, by a mean 1.6 to 1.9 eV a molecule (47% to 57% of the mean size). Their spread doesn't show this error, and how it's shared among the steps is unknown.", "A random 162 steps were searched again on PET-MAD alone, about three times as hard and from another seed. In rev-vdW-DF2 its top was over 0.1 eV lower (about 14% of a typical barrier) in 24, and that much higher in 11. Only 10 of the lower ones were converged saddles that lead to the products, and those were at most 0.5 eV lower.", "As a test of the program alone, VASP made r²SCAN+rVV10 single points on the same structures for 1099 steps of smaller fragments without spin. Its barriers differed from our DFT code's by a mean 0.004 eV (0.6% of their mean size), and by at most 0.03."], "outcome": "The top is a saddle that was converged on DFT's forces, with a negative curvature along its mode. DFT relaxations from its two sides gave the structures before and after it. Those could stop at 0.05 eV/Å, so either may be a shelf and no true minimum.", "top_above_the_reactants_eV": {"rev-vdW-DF2": 0.64, "r²SCAN+rVV10": 0.63, "optB88-vdW": 0.71, "RPBE": 0.65, "range": "0.08 eV, 12% of their mean size (0.08 eV without RPBE)"}, "top_above_the_free_molecule_eV": {"rev-vdW-DF2": -0.32, "r²SCAN+rVV10": -0.5, "optB88-vdW": -0.36, "RPBE": 1.02, "range": "1.52 eV, 276% of their mean size (0.18 eV without RPBE)", "signs": "differ, but only by RPBE's"}, "reaction_energy_eV": {"rev-vdW-DF2": -1.05, "r²SCAN+rVV10": -1.13, "optB88-vdW": -0.95, "RPBE": -0.25, "range": "0.88 eV, 104% of their mean size (0.18 eV without RPBE)", "signs": "agree"}, "rates": {"about": "By transition-state theory, at kT/h over the highest in free energy of the top and the two sides, with no tunnelling, diffusion or count of equivalent paths. Where two fragments meet, a constant is per site, and is to be multiplied by both coverages. The adsorbate's atoms vibrate harmonically on a rigid slab, with imaginary modes and those under 50 cm⁻¹ raised to that, which understates the entropy of what is loosely bound.", "°C": [200, 300, 400], "forward": {"rev-vdW-DF2_zero_point_change_to_the_top_eV": -0.2, "rev-vdW-DF2_prefactor_over_the_top_at_300_°C_per_s": "2.4e+12", "log10_rate_constant_per_s": {"rev-vdW-DF2": [7.6, 8.5, 9.1], "r²SCAN+rVV10": [7.8, 8.7, 9.3], "optB88-vdW": [6.9, 7.9, 8.7], "RPBE": [7.5, 8.4, 9.1], "range": [0.9, 0.8, 0.6], "range_without_RPBE": [0.9, 0.8, 0.6]}}, "backward": {"rev-vdW-DF2_zero_point_change_to_the_top_eV": -0.02, "rev-vdW-DF2_prefactor_over_the_top_at_300_°C_per_s": "1.9e+13", "log10_rate_constant_per_s": {"rev-vdW-DF2": [-4.6, -1.4, 0.8], "r²SCAN+rVV10": [-5.3, -2.0, 0.2], "optB88-vdW": [-4.2, -1.1, 1.0], "RPBE": [3.8, 5.5, 6.6], "range": [9.1, 7.5, 6.4], "range_without_RPBE": [1.1, 0.9, 0.8]}}, "from_the_gas": {"about": "Of an ideal gas that is trapped at every collision, and then either leaves or takes this step, on 15 sites a nm².", "collisions_per_site_and_s_at_10_Pa": [5400.0, 4900.0, 4500.0], "log10_chance_per_collision": {"rev-vdW-DF2": [-1.0, -1.7, -2.1], "r²SCAN+rVV10": [-0.1, -0.4, -0.9], "optB88-vdW": [-0.6, -1.3, -1.8], "RPBE": [-15.3, -13.5, -12.2], "range": [15.2, 13.1, 11.3], "range_without_RPBE": [0.9, 1.3, 1.2]}}}, "in_rev-vdW-DF2": {"apart": {"Rh(C2H4)2(Cp)*": "Rh to 1 Si", "Rh(cyclo[CCHCHCHCH])(C2H4)2*": "Rh to 2 Rh and 2 Si; C to 1 Rh (×2); C to 1 Si", "H*": "H to 1 Si"}, "along_the_path": {"before": {"eV_against_the_top_on_the_structures_mesh": -0.27, "parting_C22–H23_Å": 1.1, "bonded": "C to 1 Si"}, "top": {"eV_against_the_top_on_the_structures_mesh": 0.0, "parting_C22–H23_Å": 1.51, "bonded": "C to 1 Si"}, "after": {"eV_against_the_top_on_the_structures_mesh": -0.9, "parting_C22–H23_Å": 3.52, "bonded": "C to 1 Si; H to 2 Rh"}}, "at_the_top": {"bonds_to_the_slab_Å": {"C22–Si(s)": [1.93]}, "own_bonds_Å": {"Rh1–C2": 2.15, "Rh1–C5": 2.15, "C2–C5": 1.41, "Rh1–C8": 2.17, "Rh1–C11": 2.17, "C8–C11": 1.4, "Rh1–C14": 2.2, "Rh1–C16": 2.29, "C14–C16": 1.43, "Rh1–C18": 2.3, "C16–C18": 1.42, "Rh1–C20": 2.21, "C18–C20": 1.43, "Rh1–C22": 2.24, "C14–C22": 1.46, "C20–C22": 1.46, "Rh1–H23": 1.92}, "bader_charge_e": -0.14, "bader_charges_e": {"Rh1": 0.53, "C2": -0.09, "C5": -0.09, "C8": -0.09, "C11": -0.09, "C14": -0.1, "C16": -0.06, "C18": -0.06, "C20": -0.09, "C22": -0.6}, "work_function_eV": {"clean": 4.84, "with_it": 3.5}, "largest_move_of_a_slab_atom_Å": 0.15, "wavenumbers_cm-1": "678i 16 37 53 83 99 144 156 160 190 210 224 245 293 332 355 389 400 436 474 504 553 640 698 704 794 802 803 807 830 840 886 906 908 912 919 945 955 967 980 1002 1014 1047 1107 1148 1177 1183 1213 1223 1265 1334 1378 1399 1423 1425 1486 1496 3012 3023 3026 3032 3090 3096 3112 3113 3116 3119 3133 3148", "structure_Å": "Rh1 0.00 0.00 3.36; C2 -1.56 1.44 3.03; H3 -1.10 2.37 2.68; H4 -2.33 1.04 2.36; C5 -1.53 1.09 4.39; H6 -1.07 1.76 5.13; H7 -2.29 0.43 4.80; C8 -0.89 -1.79 4.19; H9 -0.10 -2.55 4.28; H10 -1.43 -1.57 5.11; C11 -1.46 -1.54 2.93; H12 -1.16 -2.11 2.05; H13 -2.45 -1.10 2.86; C14 1.98 -0.85 2.93; H15 2.13 -1.88 2.59; C16 2.06 -0.38 4.28; H17 2.24 -1.00 5.16; C18 1.84 1.02 4.28; H19 1.81 1.66 5.15; C20 1.63 1.43 2.93; H21 1.45 2.45 2.58; C22 1.79 0.29 2.03; H23 0.42 -0.03 1.48; Si(s) 2.19 0.28 0.15"}}, "notes": ["Rh(C2H4)2(Cp)* is taken as it lands from the gas, with no full bond from its Rh to the slab. A form with one may be much lower, and may be the one in which it lands on another face.", "In RPBE the reactant lies above the free molecule at this structure, so that method's rates here mean little."], "doubts": ["Some of these results are doubtful; see the notes after them."], "notes_on_the_results": {"doubts": ["Rh(cyclo[CCHCHCHCH])(C2H4)2* has a ring that lies on the slab, and holds its Rh by only one carbon, so it's well on the way to splitting."]}, "run_times": ["a search for a fragment's poses with the learned potential PET-MAD (119 atoms): 1,437 s on 16 vCPUs (AMD EPYC).", "a search for a step's saddles with the learned potential PET-MAD (119 atoms): 2,765 s on 16 vCPUs (AMD EPYC).", "rev-vdW-DF2 search for a saddle and its ends in our DFT code, with the learned potential PET-MAD choosing the steps, 2 runs (119 atoms): 1,514 to 1,565 s each on 16 vCPUs (AMD EPYC).", "rev-vdW-DF2 relaxation of a slab in our DFT code (96 atoms): 34 s on 16 vCPUs (AMD EPYC).", "rev-vdW-DF2 single point on a slab in our DFT code, with a search for lower electronic states, 3 runs (96 to 119 atoms): 38 to 483 s each on 16 vCPUs (AMD EPYC).", "r²SCAN+rVV10 single point on a slab in our DFT code, with a search for lower electronic states, 2 runs (96 to 119 atoms): 171 to 191 s each on 16 vCPUs (AMD EPYC).", "optB88-vdW single point on a slab in our DFT code, with a search for lower electronic states, 2 runs (96 to 119 atoms): 39 to 47 s each on 16 vCPUs (AMD EPYC).", "RPBE single point on a slab in our DFT code, with a search for lower electronic states, 2 runs (96 to 119 atoms): 37 to 107 s each on 16 vCPUs (AMD EPYC).", "searches for saddles and their ends with a learned potential, and not DFT (119 atoms): 28 s on one shared H100.", "rev-vdW-DF2 force constants of an adsorbate by finite differences in our DFT code, 4 runs (119 atoms): 634 to 895 s each on 16 vCPUs (AMD EPYC)."]}